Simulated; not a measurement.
{"formula": "FeNi6As", "space_group": "P4/mmm", "property": "optical response and colour of a metal", "method": {"name": "r²SCAN", "program": "dft", "known_error": "In our tests on 21 metals, its reflectance near 633 nm missed the measured one by 4 percentage points in the median, but by 19 to 28 in copper, TiN and AuAl₂, and in an earlier test by 38 in VN."}, "notes": ["The spectrum is that of independent particles, without local fields or spin–orbit coupling. The free electrons' damping isn't calculated, but taken as 0.1 eV. The transitions between bands are smeared by 0.1 eV, and their lifetimes, which would smooth peaks and dips, are left out.", "A reflectance is a flat surface's at normal incidence, and the colour is that of its mirror reflection in daylight. They and ε are means over polarisations. The film is free-standing and has that mean ε, and the sunlight is AM1.5G. The sphere is far smaller than the wavelength, and a value for a range is a mean over photon energy.", "These are the figures of the magnetic order that is given, and can change much with that order. The plasma energy and colour can be far off if the moments are false.", "The lowest plasmon is taken as the first energy at which ε₁ rises through zero with an ε₂ under 2, or under 5 if that zero is sharp. The strongest peak of energy loss can lie far higher. Over 8 eV ε₁ often grazes zero, so the plasmon can be many eV wide, and another zero could have counted. Its energy hasn't been tested against measurement.", "The remaining notes are on the crystal's structure and ground state.", "r²SCAN puts the magnetic metals Cr, Fe and Co too low in energy beside many of their compounds, so one that has been made can seem unstable, most of all where that element is among its competing phases.", "r²SCAN can give a metal moments that are too large, or that the real one lacks, and can choose the wrong order."], "caution": "The crystal's structure or ground state is in some doubt; see the notes after the results.", "structure": {"cell": {"a": 3.529, "c": 7.114}, "sites": [["Fe", "1a", 0, 0, 0], ["Ni", "1c", 0.5, 0.5, 0], ["Ni", "1d", 0.5, 0.5, 0.5], ["Ni", "4i", 0, 0.5, 0.2448], ["As", "1b", 0, 0, 0.5]], "relaxed_in": "r²SCAN", "starting_structure": "a calculated one from the Alexandria database"}, "values": {"unscreened_plasma_energy_of_free_electrons_eV": 4.32, "least_unscreened_plasma_energy_over_polarisations_eV": 3.96, "polarisation_of_plasmon_and_onset": "across c", "lowest_plasmon_eV": 16.68, "interband_onset_eV": null, "reflectance_percent": {"450 nm": 63, "550 nm": 66, "633 nm": 69, "650 nm": 69}, "permittivity_at_633_nm": {"ε1": -13, "ε2": 30}, "interband_ε2": {"0.5 eV": 49, "0.75 eV": 41, "1 eV": 52, "1.25 eV": 56, "1.5 eV": 43, "2 eV": 28, "3 eV": 12, "5 eV": 6.5}, "plasmonic_quality_−ε1/ε2_at_633_nm": 0.45, "colour_CIELAB": {"L*": 85, "a*": 1, "b*": 3, "C*": 3}, "sunlight_absorbed_by_an_opaque_piece_percent": 34, "daylight_through_a_10_nm_film_percent": 17, "width_of_hyperbolic_range_eV": 0.0, "absorption_of_a_small_sphere_in_water_um2_per_um3": {"400 to 700 nm": 14, "700 to 1350 nm": 3.0}, "mean_interband_ε2_from_800_to_2500_nm": 48}, "ground_state": {"method": "r²SCAN", "program": "dft", "energy_above_hull_meV_per_atom": 40, "magnetic_order": "ferromagnetic", "kind_of_order_is_decided_in_this_method": false}, "notes_on_the_results": {"notes": ["The free electrons' plasma energy is 4.32 eV (4.5 across c and 4.0 along c). The plasmon is given for light polarised across c, where the crystal conducts best. That polarisation's ε₁ first rises through zero at 0.76 eV, but with an ε₂ of 45 that is too damped to count as a plasmon. The lowest zero that is sharp, or has little loss, is the plasmon at 16.68 eV.", "Up to 8 eV, the mean ε₂ of the transitions between bands has a local peak of 57 at 1.2 eV. For light polarised across c, the ε₂ of the transitions between bands is already over 1 at 0.3 eV, the lowest energy that is looked at, so no onset is given. A clear window, in which it stays under 1 just above the plasmon, is looked for only where the plasmon lies under 5 eV.", "The absorption of a small sphere of it in water has no strong, clear peak between 0.5 and 5 eV, but rises to 70 μm² per μm³ by 5 eV. The sphere's plasmon needs ε₁ near −3.5 and a small ε₂.", "From 6.09 eV to 6.30 eV, ε₁ is negative for one polarisation and positive for another, and that is the widest of several such stretches. But to count as hyperbolic it has to be larger in size than ε₂ in both, and no such range is 0.05 eV wide. Within that stretch it comes nearest at 6.16 eV, where ε is −0.32 + 7.1i across c and 0.28 + 6.5i along c.", "The remaining notes are on the crystal's structure and ground state.", "The magnetic order is undecided, since the lowest states are too close to rank with confidence."]}, "run_times": {"this_property": ["r²SCAN single point with independent-particle optics (8 atoms, 968 k-points, 484-point k-mesh for the optics, 140 bands, k·p interpolation between the k-points, spin-polarised): 4.2 min on 4 vCPUs (Intel Xeon)."]}}